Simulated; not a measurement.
{"formula": "RbHgSb", "space_group": "P6_3/mmc", "property": "electric field gradients and quadrupole couplings", "method": {"name": "r²SCAN+rVV10", "program": "dft", "known_error": "These runs use's own PAW data, which differ from the ground state's."}, "notes": ["The gradients are for atoms at rest. Vzz is the tensor's principal value of largest size. A coupling is the size of eQVzz/h, for the isotope's tabulated quadrupole moment Q (Stone, IAEA, INDC(NDS)-0833, 2021).", "Spin–orbit coupling is left out, which can move the gradients at and beside Hg and Sb. In our tests it moved some heavy elements' by next to nothing, and Bi's in Bi₂Se₃ by over half.", "We haven't compared a gradient at Hg with measurement, so the known error doesn't cover it.", "The remaining notes are on the crystal's structure and ground state.", "The ground state's two gaps alone don't show whether spin–orbit coupling has inverted the bands."], "caution": "Some of these results are doubtful; see the notes after them.", "structure": {"cell": {"a": 4.839, "c": 10.67}, "sites": [["Rb", "2a", 0, 0, 0], ["Hg", "2c", "1/3", "2/3", 0.25], ["Sb", "2d", "1/3", "2/3", 0.75]], "relaxed_in": "r²SCAN+rVV10", "starting_structure": "a calculated one, made by putting other elements into a structure from the Materials Project or the Crystallography Open Database and relaxing it with the learned potential PET-OMat"}, "values": {"sites": {"Rb": {"Vzz_1e21_V_per_m2": -0.86, "asymmetry": 0.0, "isotope": "87Rb", "quadrupole_coupling_size_MHz": 2.79, "highest_NQR_line_MHz": 1.4}, "Hg": {"Vzz_1e21_V_per_m2": 45.6, "asymmetry": 0.0, "Vzz_axis": "along c", "isotope": "201Hg", "quadrupole_coupling_size_MHz": 427, "highest_NQR_line_MHz": 213}, "Sb": {"Vzz_1e21_V_per_m2": -33.8, "asymmetry": 0.0, "isotope": "121Sb", "quadrupole_coupling_size_MHz": 444, "highest_NQR_line_MHz": 133}}}, "ground_state": {"method": "r²SCAN+rVV10", "program": "dft", "energy_above_hull_meV_per_atom": 0, "magnetic_order": "none"}, "notes_on_the_results": {"notes": ["At Rb and Sb, a coarser mesh of k-points may change the gradient by up to a quarter, or by 0.04 × 10²¹ V/m² where it is small.", "The remaining notes are on the crystal's structure and ground state.", "The ground state's bands, in r²SCAN+rVV10, touch or overlap only slightly, and that functional can close a real gap."]}, "run_times": {"this_property": ["r²SCAN+rVV10 single point with electric field gradients (6 atoms, 2,312 k-points): 45 s on 4 vCPUs (Intel Xeon).", "r²SCAN+rVV10 single point with electric field gradients on a coarser k-mesh as a check (6 atoms, 1,014 k-points): 13 s on 4 vCPUs (Intel Xeon).", "Together these used 3.9 vCPU-minutes."]}}